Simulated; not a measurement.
{"formula": "BaCu2S3", "space_group": "Immm", "property": "Bader charges", "method": {"name": "r²SCAN, with Bader's analysis of the density", "program": "our DFT code", "known_error": "In our tests on over 100 crystals, our DFT code's and VASP's mean charges of an element differed by 0.01 e in the median, and by about 0.3 e at most, in perchlorates, where our DFT code's match a calculation with all the electrons."}, "notes": ["Sites are numbered by element in the order of the structure's list, and are given only where an element's atoms differ by 0.05 e or more.", "A Bader charge is not an oxidation state: in a salt it's usually smaller, and in an alloy it also counts how the atoms share the space.", "Our own script averages the atoms' charges, and gives any maximum of the density on a bond between two like atoms of a non-metal or metalloid to those atoms.", "Electrons between the atoms, as in an electride, count as an atom's unless the density has a maximum there."], "values": {"mean_charges_e": {"Ba": 1.51, "Cu": 0.64, "S": -0.93}, "charges_of_unlike_sites_e": {"S1": -1.19, "S2": -0.8}, "mean_basin_volumes_Å3": {"Ba": 25.8, "Cu": 11.9, "S": 23.9}}, "structure": {"cell": {"a": 4.16, "b": 4.783, "c": 12.2}, "sites": [["Ba", "2a", 0, 0, 0], ["Cu", "4i", 0, 0, 0.3088], ["S", "2c", 0.5, 0.5, 0], ["S", "4j", 0.5, 0, 0.2235]], "relaxed_in": "r²SCAN", "starting_structure": "a calculated one from the Alexandria database"}, "ground_state": {"method": "r²SCAN", "program": "our DFT code", "energy_above_hull_meV_per_atom": 54, "magnetic_order": "none"}, "notes_on_the_results": {"notes": ["The remaining notes are on the crystal's structure and ground state.", "The crystal's relaxation began in space group Pmmn with 12 atoms in the primitive cell, and ended within 0.03 Å of the higher symmetry of space group Immm."]}, "run_times": {"this_property": ["Our DFT code, r²SCAN single point with Bader charges (6 atoms, 720 k-points): 22 s on 4 vCPUs (AMD EPYC)."]}}